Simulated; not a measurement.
{"material": "amorphous Ho₀.₉Ga₀.₁O₁.₅ on GaN", "family": "amorphous insulators on GaN and silicon carbide", "design": {"channel": "GaN", "host": "Ho", "guest": "Ga", "share": 0.1, "nitrogen": 0}, "what": "one cell of amorphous Ho₀.₉Ga₀.₁O₁.₅", "formula": "Ga4Ho36O60", "method": "Quenched from the melt with the learned potential PET-MAD, which also gave the vibrations, and relaxed with its cell in r²SCAN (our DFT code). The gap with vibrations is from one snapshot, so its difference from the gap at rest is noisy. A gap is at Γ. It passes over one filled level for every 20 anions, and up to as many empty ones that are spread over fewer than ten atoms. The optical permittivity is from r²SCAN in VASP.", "check_against_measurements": {"summary": "Barriers for holes were compared with 18 photoemission values from three groups, mostly of simple oxides on GaN. A change of insulator within one group's values was 0.63 eV off, against 1.03 eV for predicting no change, but among the metal oxides alone it was hardly better than predicting no change. Barriers for electrons failed the same check (1.6 eV off, no better than no change), and oxynitrides, the interface's own dipole and the other properties are unchecked.", "properties": {"barrier for holes": {"bar": "missed, with an error in a change of 0.63 eV, where 0.5 was allowed and predicting no change gives 1.03", "least_change_taken_as_resolved": "0.65 eV"}}, "failed": {"barrier for electrons": "an error in a change of 1.63 eV, against a bar of 0.50 and 1.60 for predicting no change"}}, "known_limit": "Against 12 measured cases on GaN and SiC, ten of this method's conduction edges were within about 0.8 eV, as often high as low. MgO's was about 3 eV too low, and that of an oxide of Al and Ti 1.5 eV too high. So a change in the barrier for electrons between insulators was no better than predicting none. Where our DFT code holds a lanthanide's 4f shell in the core, it uses pslibrary's PAW files with an added f projector. That projector was set by agreement with VASP, so a repeat in VASP isn't wholly independent.", "caveats": ["The learned potential treated Ho as Y. DFT has Ho with its 4f shell in the core, so the edges leave out any 4f levels.", "By our own rule, a cell is partly crystallised if its cations' strongest Bragg peak is over half a perfect crystal's. Glassy ones have 0.15 to 0.4 of it, and some lie between.", "The hybrid's gaps of these glasses can miss those of real films by about 2 eV either way. Silica's is 9.9 eV against a measured 8.9 (Afanas'ev and Stesmans, 2000), and MgO's barriers on GaN are 2.3 eV for holes and 0.1 for electrons, against a measured 1.2 and 2.8 (Supardan and colleagues, 2019)."], "quench_ps": 14.4, "partly_crystallised": false, "density_g_cm3": 8.057, "optical_permittivity_zz": 3.69, "gap_ev": {"r2scan": 3.888, "hse06": 4.892, "dielectric_dependent_pbe0": 5.818, "dielectric_dependent_pbe0_with_vibrations": 5.693}, "cations": {"Ga": {"anions_around": 4.0, "median_bond_angstrom": 1.847}, "Ho": {"anions_around": 6.0, "median_bond_angstrom": 2.262}}, "largest_force_left_ev_angstrom": 0.051, "structure_from_learned_potential": {"lattice_angstrom": [[11.496, 0.0, 0.0], [0.0, 11.496, 0.0], [0.0, 0.0, 11.496]], "sites_fractional": [["Ga", 0.61, 0.6906, 0.943], ["O", 0.4745, 0.4042, 0.9142], ["O", 0.5233, 0.91, 0.7215], ["Ho", 0.4145, 0.0624, 0.6562], ["Ho", 0.1909, 0.137, 0.0349], ["Ho", 0.2331, 0.4516, 0.2825], ["Ho", 0.9581, 0.0216, 0.4705], ["Ho", 0.512, 0.7411, 0.6184], ["O", 0.7303, 0.3769, 0.8058], ["O", 0.3276, 0.446, 0.4509], ["O", 0.09, 0.4221, 0.6389], ["Ho", 0.2404, 0.1411, 0.4072], ["O", 0.4215, 0.1779, 0.3546], ["Ho", 0.2694, 0.8871, 0.2549], ["O", 0.1238, 0.8806, 0.3944], ["Ho", 0.4655, 0.6482, 0.223], ["Ho", 0.4375, 0.1165, 0.1638], ["O", 0.2548, 0.9765, 0.7326], ["Ho", 0.1316, 0.6758, 0.0907], ["Ho", 0.9315, 0.4053, 0.74], ["O", 0.8997, 0.3244, 0.3081], ["O", 0.5397, 0.2775, 0.1099], ["Ho", 0.2315, 0.5461, 0.582], ["O", 0.8082, 0.0826, 0.5565], ["Ho", 0.9654, 0.9081, 0.1816], ["Ho", 0.0282, 0.7052, 0.4107], ["O", 0.5428, 0.3316, 0.6534], ["O", 0.6272, 0.5873, 0.5934], ["Ho", 0.4611, 0.3139, 0.481], ["Ho", 0.6769, 0.9575, 0.1246], ["Ga", 0.426, 0.383, 0.0722], ["O", 0.6415, 0.8427, 0.9694], ["Ho", 0.2159, 0.8669, 0.5755], ["O", 0.0806, 0.714, 0.6045], ["Ho", 0.1209, 0.3945, 0.9906], ["Ho", 0.599, 0.2141, 0.9191], ["O", 0.9438, 0.2228, 0.7637], ["Ho", 0.7029, 0.9654, 0.6629], ["O", 0.3316, 0.7892, 0.9034], ["O", 0.3563, 0.5023, 0.7234], ["Ho", 0.8894, 0.1345, 0.928], ["O", 0.1431, 0.8764, 0.1112], ["O", 0.3198, 0.0117, 0.0021], ["O", 0.9849, 0.7098, 0.217], ["O", 0.1362, 0.2863, 0.3224], ["Ho", 0.7384, 0.766, 0.3917], ["Ho", 0.5852, 0.4856, 0.7454], ["O", 0.8334, 0.833, 0.7379], ["O", 0.7655, 0.2442, 0.0282], ["O", 0.4666, 0.9148, 0.2355], ["O", 0.1923, 0.2608, 0.8583], ["O", 0.5758, 0.1102, 0.5634], ["Ho", 0.3688, 0.6085, 0.8899], ["O", 0.5569, 0.0594, 0.0193], ["O", 0.3321, 0.7168, 0.5728], ["Ho", 0.8508, 0.7935, 0.9196], ["Ho", 0.3516, 0.3136, 0.7705], ["O", 0.0417, 0.9556, 0.6407], ["O", 0.0316, 0.7627, 0.9374], ["O", 0.0951, 0.5244, 0.4069], ["O", 0.2743, 0.6893, 0.2329], ["O", 0.0223, 0.2294, 0.0783], ["O", 0.8933, 0.8304, 0.4927], ["O", 0.6331, 0.0958, 0.253], ["O", 0.0758, 0.1655, 0.5225], ["O", 0.0685, 0.0534, 0.9014], ["Ho", 0.7819, 0.44, 0.9846], ["O", 0.2494, 0.0769, 0.2254], ["Ho", 0.7003, 0.2788, 0.2259], ["Ga", 0.0073, 0.2242, 0.2378], ["O", 0.3135, 0.2184, 0.6], ["Ho", 0.4634, 0.9358, 0.9052], ["O", 0.7538, 0.6242, 0.931], ["Ho", 0.1748, 0.8924, 0.9064], ["O", 0.3452, 0.9798, 0.4789], ["O", 0.76, 0.4614, 0.1692], ["O", 0.856, 0.6049, 0.3992], ["Ho", 0.1105, 0.1326, 0.7215], ["O", 0.9543, 0.4496, 0.9228], ["O", 0.6199, 0.864, 0.5049], ["Ho", 0.0171, 0.3494, 0.4775], ["O", 0.8544, 0.961, 0.0302], ["O", 0.7868, 0.8722, 0.2517], ["O", 0.6304, 0.339, 0.3958], ["O", 0.4473, 0.1508, 0.8199], ["Ho", 0.7213, 0.2344, 0.6366], ["O", 0.4074, 0.4739, 0.2007], ["O", 0.7201, 0.1111, 0.7993], ["Ga", 0.9594, 0.8171, 0.6424], ["O", 0.8376, 0.3812, 0.5675], ["O", 0.5368, 0.6671, 0.8005], ["Ho", 0.7083, 0.4967, 0.4528], ["O", 0.5008, 0.6339, 0.0405], ["O", 0.0874, 0.4909, 0.1555], ["O", 0.2137, 0.5524, 0.9674], ["Ho", 0.5373, 0.0151, 0.4009], ["O", 0.6063, 0.6373, 0.3469], ["O", 0.9737, 0.0731, 0.2812], ["Ho", 0.9212, 0.5151, 0.2424], ["O", 0.2869, 0.2992, 0.0848]]}, "structure_after_r2scan": {"lattice_angstrom": [[11.34, 0.067, -0.092], [0.067, 11.528, -0.018], [-0.092, -0.018, 11.314]], "sites_fractional": [["Ga", 0.6127, 0.6896, 0.9465], ["O", 0.4731, 0.4016, 0.9133], ["O", 0.5242, 0.9101, 0.7223], ["Ho", 0.4139, 0.0624, 0.657], ["Ho", 0.1898, 0.1381, 0.0301], ["Ho", 0.2325, 0.4476, 0.284], ["Ho", 0.9554, 0.0211, 0.4688], ["Ho", 0.5161, 0.7416, 0.618], ["O", 0.7311, 0.38, 0.804], ["O", 0.3279, 0.445, 0.4542], ["O", 0.0941, 0.4227, 0.642], ["Ho", 0.2386, 0.1387, 0.4071], ["O", 0.42, 0.1756, 0.3552], ["Ho", 0.2713, 0.8893, 0.2532], ["O", 0.1211, 0.8807, 0.3893], ["Ho", 0.4642, 0.643, 0.2218], ["Ho", 0.4353, 0.1178, 0.1633], ["O", 0.2567, 0.9752, 0.7329], ["Ho", 0.133, 0.6749, 0.0904], ["Ho", 0.933, 0.4054, 0.74], ["O", 0.9003, 0.3272, 0.3079], ["O", 0.5399, 0.276, 0.1114], ["Ho", 0.2313, 0.549, 0.5811], ["O", 0.8077, 0.0831, 0.557], ["Ho", 0.9685, 0.9086, 0.1846], ["Ho", 0.0281, 0.7059, 0.409], ["O", 0.541, 0.327, 0.6556], ["O", 0.6275, 0.5838, 0.5942], ["Ho", 0.4617, 0.3112, 0.4805], ["Ho", 0.6799, 0.9628, 0.1244], ["Ga", 0.4251, 0.3825, 0.0722], ["O", 0.6365, 0.8422, 0.9754], ["Ho", 0.2179, 0.8672, 0.574], ["O", 0.0847, 0.7153, 0.6043], ["Ho", 0.1228, 0.3939, 0.9923], ["Ho", 0.5953, 0.2152, 0.9203], ["O", 0.9399, 0.2239, 0.7599], ["Ho", 0.7016, 0.9688, 0.6631], ["O", 0.3319, 0.7868, 0.9051], ["O", 0.3586, 0.5023, 0.7222], ["Ho", 0.8876, 0.1362, 0.9268], ["O", 0.1426, 0.8734, 0.1088], ["O", 0.3171, 0.0077, 0.0024], ["O", 0.9856, 0.7091, 0.2147], ["O", 0.1376, 0.2867, 0.3236], ["Ho", 0.7376, 0.7663, 0.3902], ["Ho", 0.5796, 0.4834, 0.7438], ["O", 0.8337, 0.835, 0.7388], ["O", 0.7653, 0.246, 0.0294], ["O", 0.4672, 0.9236, 0.2344], ["O", 0.1896, 0.2593, 0.8576], ["O", 0.5762, 0.1093, 0.5664], ["Ho", 0.3696, 0.6082, 0.8887], ["O", 0.5551, 0.0612, 0.0172], ["O", 0.3343, 0.7174, 0.5733], ["Ho", 0.852, 0.7948, 0.9215], ["Ho", 0.3463, 0.3139, 0.7661], ["O", 0.0426, 0.9556, 0.6389], ["O", 0.0338, 0.76, 0.9327], ["O", 0.0947, 0.5242, 0.407], ["O", 0.2763, 0.6933, 0.2319], ["O", 0.0218, 0.2304, 0.0756], ["O", 0.8939, 0.8311, 0.4908], ["O", 0.6354, 0.0983, 0.2551], ["O", 0.0723, 0.1643, 0.5215], ["O", 0.0667, 0.053, 0.8984], ["Ho", 0.781, 0.4399, 0.9845], ["O", 0.2445, 0.0774, 0.2226], ["Ho", 0.702, 0.2797, 0.2271], ["Ga", 0.0072, 0.2249, 0.2365], ["O", 0.3111, 0.2164, 0.597], ["Ho", 0.4624, 0.9327, 0.9065], ["O", 0.761, 0.6273, 0.9396], ["Ho", 0.1744, 0.8916, 0.907], ["O", 0.3444, 0.9786, 0.4765], ["O", 0.7564, 0.4622, 0.1714], ["O", 0.8562, 0.6073, 0.3994], ["Ho", 0.1088, 0.1308, 0.7205], ["O", 0.9537, 0.4478, 0.925], ["O", 0.6216, 0.8647, 0.5057], ["Ho", 0.019, 0.349, 0.4789], ["O", 0.8562, 0.962, 0.0302], ["O", 0.7891, 0.8716, 0.2519], ["O", 0.6291, 0.3406, 0.396], ["O", 0.4413, 0.1538, 0.8198], ["Ho", 0.7247, 0.2355, 0.6394], ["O", 0.4062, 0.472, 0.2034], ["O", 0.7208, 0.1133, 0.8013], ["Ga", 0.961, 0.8178, 0.6432], ["O", 0.8399, 0.3812, 0.5656], ["O", 0.5392, 0.6668, 0.8003], ["Ho", 0.7081, 0.4982, 0.4506], ["O", 0.5028, 0.6261, 0.0395], ["O", 0.0876, 0.4915, 0.1557], ["O", 0.2195, 0.5478, 0.9714], ["Ho", 0.5384, 0.016, 0.4003], ["O", 0.6048, 0.6389, 0.3494], ["O", 0.9717, 0.0753, 0.28], ["Ho", 0.921, 0.5169, 0.2425], ["O", 0.2872, 0.296, 0.0876]]}, "run_times": ["r²SCAN and HSE06 on the channel's crystal in our DFT code (4 atoms): 11 s on 16 vCPUs (Intel Xeon).", "melt, quench and vibrations of the glass with PET-MAD, 6 runs (100 atoms): 1,534 to 1,810 s each on 4 vCPUs (AMD EPYC).", "r²SCAN relaxation of the glass in our DFT code, 6 runs (100 atoms): 187 to 495 s each on 16 vCPUs (AMD EPYC, Intel Xeon).", "levels of the glass in our DFT code, once with HSE06 and twice with dielectric-dependent PBE0, 6 runs (100 atoms): 275 to 605 s each on 16 vCPUs (AMD EPYC, Intel Xeon).", "melt and quench of the insulator on the channel with PET-MAD, 10 runs (282 atoms): 1,036 to 2,032 s each on 16 vCPUs (AMD EPYC, Intel Xeon).", "r²SCAN relaxation of the stack in our DFT code, 10 runs (372 atoms): 515 to 974 s each on 16 vCPUs (Intel Xeon)."]}